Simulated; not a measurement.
{"formula": "Nb2FePtSn2", "space_group": "I-42d", "property": "infrared spectrum", "method": {"name": "r²SCAN, from the harmonic vibrations at Γ and the Born charges", "program": "dft", "known_error": "In our tests of r²SCAN on 200 measured infrared and Raman lines of 41 crystals, half of the frequencies were within 1.6% and nine in ten within 7%, soft ones worst, but no intensity was compared with a measurement."}, "notes": ["By symmetry, the optical modes are 2A1 + 4B1, seen in Raman spectra alone; 5B2 + 9E, seen in both Raman and infrared spectra; and 4A2, seen in neither.", "The lines are at their harmonic, transverse frequencies. Stability away from Γ wasn't calculated. Intensities are areas, averaged over directions and for a mole of the formula as it's written. A relative one has the largest as 100, and is null where symmetry forbids the line. Brackets give the direction of the field that is absorbed. Only the main shares of the kinetic energy are given.", "The values leave out spin–orbit coupling.", "The remaining notes are on the crystal's structure and ground state.", "In an intermetallic compound, boride, carbide or silicide of a transition metal, the gap in r²SCAN can be too wide as well as too narrow."], "values": {"infrared_active_lines": 14, "strongest_line_cm-1": 269, "its_intensity_km_per_mol": 1922, "total_intensity_km_per_mol": 4832, "highest_polar_longitudinal_frequency_cm-1": 312, "lines": [{"frequency_cm-1": 97, "symmetry": "E (⊥ c)", "relative_intensity": 0, "raman_active": true, "kinetic_energy": "Sn 45%, Pt 35%"}, {"frequency_cm-1": 98, "symmetry": "B2 (∥ c)", "relative_intensity": 2, "raman_active": true, "kinetic_energy": "Sn 60%, Nb 17%"}, {"frequency_cm-1": 102, "symmetry": "B1", "relative_intensity": null, "raman_active": true, "kinetic_energy": "Sn 50%, Pt 33%"}, {"frequency_cm-1": 106, "symmetry": "A2", "relative_intensity": null, "raman_active": false, "kinetic_energy": "Sn 63%, Nb 37%"}, {"frequency_cm-1": 121, "symmetry": "A1", "relative_intensity": null, "raman_active": true, "kinetic_energy": "Sn 65%, Nb 35%"}, {"frequency_cm-1": 122, "symmetry": "A2", "relative_intensity": null, "raman_active": false, "kinetic_energy": "Sn 65%, Nb 35%"}, {"frequency_cm-1": 129, "symmetry": "E (⊥ c)", "relative_intensity": 3, "raman_active": true, "kinetic_energy": "Sn 50%, Pt 34%"}, {"frequency_cm-1": 149, "symmetry": "B2 (∥ c)", "relative_intensity": 11, "raman_active": true, "kinetic_energy": "Nb 47%, Pt 45%"}, {"frequency_cm-1": 149, "symmetry": "B1", "relative_intensity": null, "raman_active": true, "kinetic_energy": "Pt 56%, Nb 32%"}, {"frequency_cm-1": 153, "symmetry": "E (⊥ c)", "relative_intensity": 0, "raman_active": true, "kinetic_energy": "Pt 56%, Sn 21%, Nb 18%"}, {"frequency_cm-1": 172, "symmetry": "E (⊥ c)", "relative_intensity": 40, "raman_active": true, "kinetic_energy": "Nb 75%, Sn 16%"}, {"frequency_cm-1": 190, "symmetry": "E (⊥ c)", "relative_intensity": 2, "raman_active": true, "kinetic_energy": "Sn 51%, Pt 30%"}, {"frequency_cm-1": 194, "symmetry": "B2 (∥ c)", "relative_intensity": 3, "raman_active": true, "kinetic_energy": "Sn 53%, Nb 46%"}, {"frequency_cm-1": 201, "symmetry": "E (⊥ c)", "relative_intensity": 0, "raman_active": true, "kinetic_energy": "Nb 57%, Sn 36%"}, {"frequency_cm-1": 226, "symmetry": "A2", "relative_intensity": null, "raman_active": false, "kinetic_energy": "Nb 63%, Sn 37%"}, {"frequency_cm-1": 230, "symmetry": "B2 (∥ c)", "relative_intensity": 0, "raman_active": true, "kinetic_energy": "Nb 48%, Sn 37%"}, {"frequency_cm-1": 231, "symmetry": "E (⊥ c)", "relative_intensity": 3, "raman_active": true, "kinetic_energy": "Nb 59%, Sn 30%"}, {"frequency_cm-1": 235, "symmetry": "B1", "relative_intensity": null, "raman_active": true, "kinetic_energy": "Nb 55%, Sn 31%"}, {"frequency_cm-1": 239, "symmetry": "B2 (∥ c)", "relative_intensity": 69, "raman_active": true, "kinetic_energy": "Fe 74%"}, {"frequency_cm-1": 247, "symmetry": "A2", "relative_intensity": null, "raman_active": false, "kinetic_energy": "Nb 64%, Sn 36%"}, {"frequency_cm-1": 248, "symmetry": "A1", "relative_intensity": null, "raman_active": true, "kinetic_energy": "Nb 65%, Sn 35%"}, {"frequency_cm-1": 249, "symmetry": "E (⊥ c)", "relative_intensity": 19, "raman_active": true, "kinetic_energy": "Fe 74%, Nb 17%"}, {"frequency_cm-1": 269, "symmetry": "E (⊥ c)", "relative_intensity": 100, "raman_active": true, "kinetic_energy": "Fe 83%"}, {"frequency_cm-1": 273, "symmetry": "B1", "relative_intensity": null, "raman_active": true, "kinetic_energy": "Fe 91%"}]}, "structure": {"cell": {"a": 6.118, "c": 12.12}, "sites": [["Nb", "8d", 0.2327, 0.25, 0.125], ["Fe", "4a", 0, 0, 0], ["Pt", "4b", 0, 0, 0.5], ["Sn", "8d", 0.7611, 0.25, 0.125]], "relaxed_in": "r²SCAN", "starting_structure": "a calculated one from the Open Quantum Materials Database"}, "ground_state": {"method": "r²SCAN", "program": "dft", "energy_above_hull_meV_per_atom": 0, "magnetic_order": "none"}, "notes_on_the_results": {"notes": ["The Born charges, as means over directions and each element's atoms, are 4.48 for Nb, −7.53 for Fe, −5.00 for Pt and 1.79 for Sn. A line's dipole needn't follow from the mean Born charges, since their principal values run from 3.40 to 5.68 for Nb."]}, "run_times": {"this_property": ["r²SCAN DFPT Γ-point phonons, permittivity and Born charges with their ground state (12 atoms, 5×5×5 k-mesh, 7×7×7 k-mesh for the density and further k-points of its own for the field's response): 67 s on 16 vCPUs (AMD EPYC)."]}}